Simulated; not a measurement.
{"formula": "VBO3", "space_group": "R-3c", "property": "magnetic ground state among collinear orders", "method": {"name": "r²SCAN+U (U = 1 eV on V)", "program": "dft", "known_error": "On oxides and halides with a U in our tests, it told rightly whether a magnet has a net moment or is an antiferromagnet in 158 of 184, missed measured ordered moments by 0.3 μB on average, and gave an order to 10 of 11 that really have none."}, "notes": ["The moments are spins alone, and a site's is that within a sphere whose radius is about 0.4 of its atom's shortest bond.", "The measured crystal that matches it was made under high pressure, and may be only metastable at normal pressure.", "In our tests on oxides, the gap in r²SCAN with a U missed measured ones by 0.5 eV on average, and was about as often too wide as too narrow."], "caution": "Some of these results are doubtful; see the notes after them.", "structure": {"cell": {"a": 4.628, "c": 14.55}, "sites": [["V", "6b", 0, 0, 0], ["B", "6a", 0, 0, 0.25], ["O", "18e", 0.2976, 0, 0.25]], "relaxed_in": "r²SCAN+U (U = 1 eV on V)", "starting_structure": "a measured one from the Crystallography Open Database"}, "values": {"magnetic_order": "ferromagnetic", "kind_of_order_is_decided_in_this_method": true, "net_moment_μB_per_formula_unit": 2.0, "magnetisation_T": 0.52, "site_moments_μB": {"V": 1.61}, "list_of_orders": [{"order": "parallel spins", "energy_meV_per_magnetic_atom": 0}, {"order": "spins opposed in 1/6 of the V–V pairs at 3.61 Å and 1/3 at 4.63 Å", "energy_meV_per_magnetic_atom": 3.6}, {"order": "spins opposed in 1/3 of the V–V pairs at 3.61 Å and 2/3 at 4.63 Å", "energy_meV_per_magnetic_atom": 7.2}, {"order": "spins opposed in half of the V–V pairs at 3.61 Å and 2/3 at 4.63 Å", "energy_meV_per_magnetic_atom": 9.9}, {"order": "spins opposed in all of the V–V pairs at 3.61 Å and none at 4.63 Å", "energy_meV_per_magnetic_atom": 22}]}, "measured": ["The measured magnetic order is ferromagnetic, at 4.2 K, from magnetisation curves, on a single crystal (Balaev et al., 2003).", "The measured net moment is 1.81 μB per formula unit, from static magnetisation (quoted by Balaev et al., 2003).", "A real order can be non-collinear, or repeat over a longer distance than any of the few arrangements that are calculated.", "A measured moment includes the orbital part, which a calculation without spin–orbit coupling leaves out.", "Measured: net moment 0.362 μB/atom (from static magnetisation).", "Measured: saturation moment per atom 0.362 μB (single crystal, static magnetisation)."], "ground_state": {"method": "r²SCAN+U", "program": "dft", "energy_above_hull_meV_per_atom": 0}, "notes_on_the_results": {"notes": ["By their coarse meshes of k-points, the list's energies can be several meV off.", "This is the lowest state found from eight collinear starts. The list's distances and energies, per V, are from rougher runs with fewer k-points, on the structure relaxed from parallel spins. With the full k-points, and relaxed only where that promised a gain, the best other state of short period lies 7.2 meV per V higher. An order that turns over less often, as with two layers up and two down, lies closer to parallel spins, at +3.6 meV per V with the full k-points, but isn't counted as the best other state. The list leaves out further states, from +10.6 up.", "The electrons with a U may settle in several states, and this is the lowest that a search found in this cell."]}}